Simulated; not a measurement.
{"material": "amorphous Hf₂Nd₂O₇ on 4H-SiC", "family": "amorphous insulators on GaN and silicon carbide", "design": {"channel": "4H-SiC", "host": "Nd", "guest": "Hf", "share": 0.5, "nitrogen": 0}, "what": "one cell of amorphous Hf₂Nd₂O₇", "formula": "Hf18Nd18O63", "method": "Quenched from the melt with the learned potential PET-MAD, which also gave the vibrations, and relaxed with its cell in r²SCAN (our DFT code). The gap with vibrations is from one snapshot, so its difference from the gap at rest is noisy. A gap is at Γ. It passes over one filled level for every 20 anions, and up to as many empty ones that are spread over fewer than ten atoms. The optical permittivity is from r²SCAN in VASP.", "check_against_measurements": {"summary": "Barriers for holes were compared with 18 photoemission values from three groups, mostly of simple oxides on GaN. A change of insulator within one group's values was 0.63 eV off, against 1.03 eV for predicting no change, but among the metal oxides alone it was hardly better than predicting no change. Barriers for electrons failed the same check (1.6 eV off, no better than no change), and oxynitrides, the interface's own dipole and the other properties are unchecked.", "properties": {"barrier for holes": {"bar": "missed, with an error in a change of 0.63 eV, where 0.5 was allowed and predicting no change gives 1.03", "least_change_taken_as_resolved": "0.65 eV"}}, "failed": {"barrier for electrons": "an error in a change of 1.63 eV, against a bar of 0.50 and 1.60 for predicting no change"}}, "known_limit": "Against 12 measured cases on GaN and SiC, ten of this method's conduction edges were within about 0.8 eV, as often high as low. MgO's was about 3 eV too low, and that of an oxide of Al and Ti 1.5 eV too high. So a change in the barrier for electrons between insulators was no better than predicting none. Where our DFT code holds a lanthanide's 4f shell in the core, it uses pslibrary's PAW files with an added f projector. That projector was set by agreement with VASP, so a repeat in VASP isn't wholly independent.", "caveats": ["The learned potential treated Nd as La. DFT has Nd with its 4f shell in the core, so the edges leave out any 4f levels.", "By our own rule, a cell is partly crystallised if its cations' strongest Bragg peak is over half a perfect crystal's. Glassy ones have 0.15 to 0.4 of it, and some lie between.", "The hybrid's gaps of these glasses can miss those of real films by about 2 eV either way. Silica's is 9.9 eV against a measured 8.9 (Afanas'ev and Stesmans, 2000), and MgO's barriers on GaN are 2.3 eV for holes and 0.1 for electrons, against a measured 1.2 and 2.8 (Supardan and colleagues, 2019)."], "quench_ps": 14.1, "partly_crystallised": false, "density_g_cm3": 7.758, "optical_permittivity_zz": 4.059, "gap_ev": {"r2scan": 4.081, "hse06": 5.042, "dielectric_dependent_pbe0": 5.75, "dielectric_dependent_pbe0_with_vibrations": 5.485}, "cations": {"Hf": {"anions_around": 6.0, "median_bond_angstrom": 2.081}, "Nd": {"anions_around": 7.056, "median_bond_angstrom": 2.435}}, "largest_force_left_ev_angstrom": 0.029, "structure_from_learned_potential": {"lattice_angstrom": [[11.444, 0.0, 0.0], [0.0, 11.444, 0.0], [0.0, 0.0, 11.444]], "sites_fractional": [["O", 0.6203, 0.49, 0.6221], ["Nd", 0.6219, 0.7652, 0.3415], ["O", 0.8443, 0.7613, 0.0369], ["O", 0.5311, 0.1802, 0.4568], ["Nd", 0.4702, 0.4927, 0.2367], ["Nd", 0.4296, 0.7925, 0.0287], ["O", 0.2224, 0.1711, 0.1898], ["Nd", 0.1863, 0.4767, 0.3373], ["O", 0.6348, 0.8659, 0.9358], ["O", 0.0424, 0.0069, 0.0418], ["Hf", 0.3973, 0.9104, 0.5158], ["O", 0.2303, 0.8579, 0.892], ["O", 0.5031, 0.9537, 0.358], ["O", 0.2816, 0.4593, 0.1466], ["O", 0.4389, 0.0034, 0.026], ["Hf", 0.8725, 0.6022, 0.4156], ["Hf", 0.8902, 0.3885, 0.9298], ["Hf", 0.5414, 0.1316, 0.6261], ["O", 0.542, 0.6813, 0.1646], ["Hf", 0.6345, 0.2748, 0.1386], ["O", 0.9916, 0.972, 0.3904], ["O", 0.1755, 0.4057, 0.74], ["Nd", 0.89, 0.3515, 0.2349], ["Hf", 0.8132, 0.1584, 0.6877], ["O", 0.3548, 0.3873, 0.8953], ["O", 0.7484, 0.9365, 0.3499], ["O", 0.564, 0.2154, 0.9766], ["O", 0.4766, 0.2789, 0.2231], ["O", 0.2008, 0.251, 0.5612], ["Nd", 0.645, 0.3646, 0.4489], ["Nd", 0.3631, 0.2775, 0.0496], ["O", 0.4344, 0.2766, 0.6751], ["Hf", 0.6428, 0.078, 0.3624], ["O", 0.2652, 0.9669, 0.4052], ["O", 0.9744, 0.1639, 0.209], ["O", 0.4387, 0.8448, 0.8253], ["O", 0.7716, 0.7227, 0.4939], ["O", 0.3761, 0.5408, 0.6788], ["O", 0.7368, 0.4815, 0.8796], ["Nd", 0.545, 0.3839, 0.8241], ["Nd", 0.0973, 0.2127, 0.7484], ["Hf", 0.3534, 0.702, 0.7572], ["Hf", 0.9521, 0.6717, 0.1472], ["O", 0.1798, 0.5092, 0.5332], ["O", 0.8035, 0.6594, 0.2563], ["O", 0.3607, 0.6391, 0.9201], ["Nd", 0.7798, 0.588, 0.7067], ["O", 0.2146, 0.1622, 0.9368], ["Hf", 0.8288, 0.8761, 0.8996], ["Nd", 0.201, 0.5104, 0.9504], ["O", 0.9984, 0.8438, 0.8628], ["O", 0.7911, 0.3019, 0.0527], ["O", 0.4363, 0.7398, 0.4599], ["O", 0.6754, 0.4275, 0.2288], ["O", 0.0455, 0.327, 0.0046], ["O", 0.9427, 0.5804, 0.5791], ["O", 0.0196, 0.8314, 0.1958], ["Nd", 0.1195, 0.8281, 0.3836], ["Hf", 0.3062, 0.3813, 0.6078], ["O", 0.3961, 0.4482, 0.461], ["O", 0.8285, 0.4394, 0.4193], ["O", 0.7558, 0.7783, 0.7638], ["Hf", 0.1167, 0.8514, 0.7302], ["O", 0.0257, 0.6192, 0.318], ["O", 0.5623, 0.0453, 0.7988], ["O", 0.0637, 0.3399, 0.3438], ["O", 0.9037, 0.5123, 0.0786], ["Hf", 0.5961, 0.864, 0.7506], ["Nd", 0.0888, 0.1554, 0.4227], ["O", 0.2635, 0.8688, 0.1431], ["O", 0.8975, 0.2557, 0.8105], ["O", 0.6641, 0.2527, 0.6918], ["O", 0.0309, 0.824, 0.5807], ["O", 0.8116, 0.997, 0.7481], ["Nd", 0.8468, 0.9146, 0.5396], ["O", 0.5282, 0.707, 0.6836], ["Hf", 0.0831, 0.5422, 0.6751], ["O", 0.1688, 0.6666, 0.76], ["Nd", 0.8811, 0.9884, 0.1902], ["O", 0.7261, 0.0976, 0.5334], ["O", 0.9592, 0.1588, 0.5921], ["O", 0.5479, 0.4309, 0.0478], ["O", 0.7309, 0.22, 0.3013], ["O", 0.588, 0.5667, 0.3992], ["Nd", 0.3352, 0.0292, 0.8254], ["Hf", 0.0946, 0.1693, 0.0736], ["Nd", 0.3675, 0.0336, 0.228], ["Hf", 0.491, 0.5898, 0.5459], ["O", 0.7894, 0.0175, 0.9985], ["Hf", 0.6101, 0.043, 0.9852], ["O", 0.1474, 0.0197, 0.7267], ["O", 0.5711, 0.9328, 0.588], ["O", 0.6198, 0.0799, 0.1683], ["O", 0.9668, 0.5036, 0.809], ["O", 0.3833, 0.0496, 0.6242], ["Hf", 0.1257, 0.851, 0.0324], ["O", 0.2855, 0.8252, 0.6367], ["Nd", 0.696, 0.5711, 0.0682], ["O", 0.1017, 0.6742, 0.0472]]}, "structure_after_r2scan": {"lattice_angstrom": [[11.626, 0.231, 0.033], [0.231, 11.501, 0.2], [0.033, 0.2, 10.92]], "sites_fractional": [["O", 0.6235, 0.4858, 0.6261], ["Nd", 0.6194, 0.7653, 0.3382], ["O", 0.8369, 0.727, 0.0056], ["O", 0.5402, 0.1848, 0.4587], ["Nd", 0.4696, 0.49, 0.232], ["Nd", 0.4168, 0.789, 0.0362], ["O", 0.2301, 0.1769, 0.1973], ["Nd", 0.174, 0.4809, 0.3317], ["O", 0.6386, 0.8606, 0.9359], ["O", 0.0548, 0.016, 0.049], ["Hf", 0.3947, 0.9145, 0.5154], ["O", 0.2305, 0.8598, 0.8972], ["O", 0.4955, 0.9604, 0.352], ["O", 0.2846, 0.4529, 0.1497], ["O", 0.4398, 0.997, 0.0336], ["Hf", 0.8623, 0.597, 0.4121], ["Hf", 0.8912, 0.3892, 0.9263], ["Hf", 0.5375, 0.1372, 0.6346], ["O", 0.54, 0.6804, 0.1605], ["Hf", 0.6402, 0.276, 0.1324], ["O", 0.985, 0.9769, 0.3917], ["O", 0.1697, 0.4151, 0.7442], ["Nd", 0.8851, 0.3446, 0.2434], ["Hf", 0.8237, 0.1597, 0.6753], ["O", 0.3574, 0.3908, 0.8942], ["O", 0.7449, 0.9281, 0.3438], ["O", 0.5633, 0.213, 0.9699], ["O", 0.4883, 0.2863, 0.2271], ["O", 0.2056, 0.2623, 0.5605], ["Nd", 0.646, 0.3625, 0.4487], ["Nd", 0.3712, 0.2756, 0.0537], ["O", 0.4359, 0.2793, 0.6796], ["Hf", 0.6411, 0.0743, 0.3619], ["O", 0.2527, 0.9627, 0.4072], ["O", 0.9867, 0.1683, 0.2179], ["O", 0.4355, 0.8404, 0.8303], ["O", 0.7569, 0.714, 0.4949], ["O", 0.3788, 0.5412, 0.6845], ["O", 0.7361, 0.4816, 0.8786], ["Nd", 0.5498, 0.3871, 0.8227], ["Nd", 0.0962, 0.2246, 0.7456], ["Hf", 0.3529, 0.6999, 0.7631], ["Hf", 0.9454, 0.6652, 0.1368], ["O", 0.1826, 0.5254, 0.5316], ["O", 0.7935, 0.6609, 0.2481], ["O", 0.3551, 0.6379, 0.9335], ["Nd", 0.7755, 0.5933, 0.7046], ["O", 0.228, 0.165, 0.9367], ["Hf", 0.8292, 0.8716, 0.8925], ["Nd", 0.2027, 0.5079, 0.9498], ["O", 0.0041, 0.848, 0.8771], ["O", 0.7999, 0.2919, 0.0521], ["O", 0.4479, 0.7466, 0.4661], ["O", 0.6797, 0.425, 0.2283], ["O", 0.0535, 0.3283, 0.9915], ["O", 0.9375, 0.5887, 0.5776], ["O", 0.9937, 0.8317, 0.1852], ["Nd", 0.1061, 0.8296, 0.3796], ["Hf", 0.3047, 0.3888, 0.6117], ["O", 0.3969, 0.4543, 0.4578], ["O", 0.8259, 0.4344, 0.4286], ["O", 0.7606, 0.7904, 0.742], ["Hf", 0.119, 0.86, 0.7325], ["O", 0.0171, 0.6219, 0.3196], ["O", 0.5585, 0.0384, 0.8007], ["O", 0.0616, 0.3426, 0.3418], ["O", 0.9027, 0.4998, 0.0894], ["Hf", 0.5902, 0.8552, 0.7509], ["Nd", 0.0957, 0.156, 0.4212], ["O", 0.2533, 0.854, 0.1592], ["O", 0.9014, 0.2612, 0.8026], ["O", 0.6674, 0.2477, 0.6864], ["O", 0.0314, 0.8174, 0.5843], ["O", 0.8406, 0.9991, 0.7423], ["Nd", 0.8373, 0.9013, 0.5428], ["O", 0.5347, 0.6963, 0.6968], ["Hf", 0.0798, 0.5584, 0.6752], ["O", 0.1712, 0.6695, 0.7681], ["Nd", 0.8818, 0.008, 0.196], ["O", 0.7407, 0.0874, 0.528], ["O", 0.9686, 0.18, 0.5813], ["O", 0.5538, 0.4306, 0.0398], ["O", 0.7363, 0.2129, 0.3017], ["O", 0.5856, 0.5632, 0.3928], ["Nd", 0.3302, 0.0242, 0.8266], ["Hf", 0.104, 0.1752, 0.0756], ["Nd", 0.3475, 0.0167, 0.2252], ["Hf", 0.4939, 0.5875, 0.5466], ["O", 0.7884, 0.004, 0.0007], ["Hf", 0.6083, 0.0359, 0.988], ["O", 0.1465, 0.0273, 0.7258], ["O", 0.5712, 0.9328, 0.5833], ["O", 0.6285, 0.0831, 0.1671], ["O", 0.9614, 0.5154, 0.8102], ["O", 0.3837, 0.0529, 0.623], ["Hf", 0.117, 0.849, 0.0364], ["O", 0.2844, 0.8307, 0.6412], ["Nd", 0.6974, 0.5717, 0.0704], ["O", 0.1021, 0.6687, 0.0549]]}, "run_times": ["r²SCAN and HSE06 on the channel's crystal in our DFT code (8 atoms): 8 s on 16 vCPUs (Intel Xeon).", "melt, quench and vibrations of the glass with PET-MAD, 6 runs (99 atoms): 936 to 2,551 s each on 4 vCPUs (AMD EPYC, Intel Xeon).", "r²SCAN relaxation of the glass in our DFT code, 6 runs (99 atoms): 188 to 785 s each on 16 vCPUs (AMD EPYC, Intel Xeon).", "levels of the glass in our DFT code, once with HSE06 and twice with dielectric-dependent PBE0, 6 runs (99 atoms): 411 to 823 s each on 16 vCPUs (AMD EPYC, Intel Xeon).", "melt and quench of the insulator on the channel with PET-MAD, 10 runs (268 atoms): 1,290 to 2,405 s each on 16 vCPUs (AMD EPYC).", "r²SCAN relaxation of the stack in our DFT code, 10 runs (364 atoms): 266 to 1,023 s each on 16 vCPUs (AMD EPYC, Intel Xeon)."]}